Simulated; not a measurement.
{"formula": "Y4Pd12P", "space_group": "Im-3m", "property": "plasma frequency and Fermi velocity", "method": {"name": "r²SCAN", "program": "The DFT code and BoltzTraP2 26.3.1", "known_error": "In our tests on 28 metals, its plasma frequencies missed the measured ones by 13% in the median and were mostly too high, most of all in the magnets Fe and FeSn, at 1.7 and 2.6 times the measured."}, "notes": ["BoltzTraP2 interpolated the bands from 84 irreducible k-points. The sums over the Fermi surface are at 300 K, without spin–orbit coupling. The plasma frequency is Drude's, unscreened. All electrons are taken to have one mean free path λ, which isn't calculated. Correlations that make electrons heavier are left out."], "values": {"plasma_frequency_eV": 2.97, "rms_fermi_velocity_1e5_m_per_s": 5.49, "resistivity_times_mean_free_path_1e-16_ohm_m2": 32.4}, "structure": {"cell": {"a": 8.357}, "sites": [["Y", "8c", 0.25, 0.25, 0.25], ["Pd", "12d", 0.25, 0, 0.5], ["Pd", "12e", 0.2752, 0, 0], ["P", "2a", 0, 0, 0]], "relaxed_in": "r²SCAN", "starting_structure": "a calculated one from the Alexandria database"}, "ground_state": {"method": "r²SCAN", "program": "dft", "energy_above_hull_meV_per_atom": 0, "magnetic_order": "none"}, "notes_on_the_results": {"notes": ["On their own k-mesh, these sums have 0.19 states per eV and atom at the Fermi level."]}, "run_times": {"this_property": ["r²SCAN single point with band energies (17 atoms, 6×6×6 k-mesh, bands at 20 k-points): 38 s on 4 vCPUs (Intel Xeon).", "r²SCAN single point with band energies, 4 runs (17 atoms, 6×6×6 k-mesh): from 8 s (bands at 35 k-points) to 56 s (bands at 320 k-points) on 16 vCPUs, summing to 1.9 min.", "BoltzTraP2, band interpolation and Boltzmann transport, 3 runs (17 atoms): from 4 s (4 bands, 20 irreducible k-points) to 4 s (4 bands, 84 irreducible k-points) on 4 vCPUs (Intel Xeon), summing to 12 s.", "Together these used 34 vCPU-minutes."]}}